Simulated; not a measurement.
{"formula": "Mg2Si2AsP3", "space_group": "C2", "property": "point defect", "of": {"defect": "P vacancy", "site": ["P", "4c", 0.2502, 0.2594, 0.7063]}, "method": {"name": "DD-RSH-CAM supercell at one k-point, with the atoms held where r²SCAN left them after a search in PBEsol, and corrected for its size", "program": "VASP 6.6.1, with our DFT code for the band gap and the permittivities, and pydefect 0.10.1 for the correction", "known_error": "Seven anion vacancies' levels were 0.2 eV from measured ones on average."}, "notes": ["The remaining notes are on the crystal's structure and ground state.", "The gap in r²SCAN is typically 20 to 30% too narrow, by our tests."], "caution": "Some of these results are doubtful; see the notes after them.", "values": {"host_band_gap_eV": 2.09, "stable_charges": [3, 2, 1, 0, -1], "transition_levels": [{"charges": "+3/+2", "above_valence_band_eV": 0.4, "below_conduction_band_eV": 1.7}, {"charges": "+2/+1", "above_valence_band_eV": 0.4, "below_conduction_band_eV": 1.69}, {"charges": "+1/0", "above_valence_band_eV": 1.14, "below_conduction_band_eV": 0.95}, {"charges": "0/-1", "above_valence_band_eV": 1.45, "below_conduction_band_eV": 0.64}]}, "structure": {"cell": {"a": 11.771, "b": 5.752, "c": 5.788, "beta": 118.86}, "sites": [["Mg", "4c", 0.129, 0, 0.8723], ["Si", "4c", 0.127, 0.512, 0.3821], ["As", "2a", 0, 0.2937, 0], ["P", "2b", 0, 0.7171, 0.5], ["P", "4c", 0.2502, 0.2594, 0.7063]], "relaxed_in": "r²SCAN", "starting_structure": "a calculated one from the Open Quantum Materials Database"}, "ground_state": {"method": "r²SCAN", "program": "our DFT code", "energy_above_hull_meV_per_atom": 3, "magnetic_order": "none"}, "notes_on_the_results": {"notes": ["Charges from +3 to −1 were calculated, in a supercell of 48 atoms whose images lie 10.5 Å apart. There, at one mean-value k-point, away from Γ, VASP relaxed 14 defect structures with PBEsol, and then, with r²SCAN, the best at each charge that the defect held. A relaxation stops, often at its first step in the second functional, once it is predicted to gain under 4 meV more in the first or 8 meV in the second, and that gain is counted. One that runs out of steps may have up to 50 meV left. The size correction (after Kumagai and Oba) uses a static permittivity of 10.2 to 10.6 by axis. Of two sites it is on the one that is lowest at a charge of +3, by 0.05 eV in PBEsol. Its other charges were started only there, and on another site its levels may differ.", "VASP then ran DD-RSH-CAM on five of the defect's structures and on the perfect cell, with the atoms held. Those are the states that were stable in r²SCAN or might become so, and the hybrid hasn't tested any other charge. The valence-band top is the perfect cell's highest level, moved by r²SCAN's step from its k-point to the true top, and the gap of 2.1 eV is DD-RSH-CAM's by our DFT code. DD-RSH-CAM's share of exact exchange falls from 100% at short range to 13% at long range, which is the inverse of the crystal's electronic permittivity, and is half way between at 0.4 Å.", "As the Fermi level rises through the gap, the defect's charge goes from +3 to +2, then +1, then 0, then −1. (+3/+2) lies 0.40 eV above the valence-band top and 1.70 eV below the conduction-band bottom. (+2/+1) lies 0.40 eV above the valence-band top and 1.69 eV below the conduction-band bottom. (+1/0) lies 1.14 eV above the valence-band top and 0.95 eV below the conduction-band bottom. (0/−1) lies 1.45 eV above the valence-band top and 0.64 eV below the conduction-band bottom.", "Counting from the valence-band top, the study from r²SCAN's energies, in HSE06's gap of 1.9 eV, has (+3/+1) at 0.24 eV; (+1/0) at 1.04 eV; (0/−1) at 1.39 eV. That puts (+3/+1) 1.70 eV, (+1/0) 0.89 eV and (0/−1) 0.54 eV below HSE06's conduction-band bottom.", "At a charge of +3, its 2 nearest Si (at first 2.26 Å away) move about 0.65 Å outwards, and its 2 nearest Mg (at first 2.55 Å away) move about 0.3 Å outwards. At a charge of +2, with one unpaired electron and 46% of the atoms' spin on one Si, its 2 nearest Si (at first 2.26 Å away) move by 0.2 to 0.6 Å outwards, and its 2 nearest Mg (at first 2.55 Å away) move about 0.15 Å outwards. At a charge of +1, its 2 nearest Si (at first 2.26 Å away) move by under 0.05 Å on average, and its 2 nearest Mg (at first 2.55 Å away) move about 0.05 Å inwards. At a charge of 0, with one unpaired electron and 60% of the atoms' spin on two Si and one As, its 2 nearest Si (at first 2.26 Å away) move about 0.05 Å inwards, and its 2 nearest Mg (at first 2.55 Å away) move about 0.3 Å inwards. At a charge of −1, its 2 nearest Si (at first 2.26 Å away) move about 0.15 Å inwards, and its 2 nearest Mg (at first 2.55 Å away) move about 0.45 Å inwards.", "The charge +2 is stable by only 0.01 eV, which is within this method's error, so it may not be stable at all."]}, "run_times": {"this_property": ["Our DFT code, r²SCAN DFPT permittivity and Born charges with their ground state (8 atoms, 96 k-points, further k-points of its own for the field's response): 26 s on 16 vCPUs (AMD EPYC).", "Our DFT code, RPA@r²SCAN dielectric matrix at one q-point with its ground state (8 atoms, 4 k-points, 716 empty bands, 150 eV screening cutoff): 12 s on 16 vCPUs (AMD EPYC).", "Our DFT code, DD-RSH-CAM single point (8 atoms, 60 k-points): 42 s on 16 vCPUs (AMD EPYC).", "Our DFT code, DD-RSH-CAM's screened stand-in single point with band energies (8 atoms, 60 k-points, bands at 4 k-points): 65 s on 16 vCPUs (AMD EPYC).", "Our DFT code, r²SCAN single point (8 atoms, 60 k-points): 11 s on 4 vCPUs (AMD EPYC).", "Our DFT code, HSE06 single point with band energies (8 atoms, 60 k-points, bands at 4 k-points): 62 s on 16 vCPUs (AMD EPYC).", "Our DFT code, r²SCAN single point with band energies (8 atoms, 5×5×5 k-mesh, bands at 4 k-points): 10 s on 4 vCPUs (AMD EPYC).", "Our DFT code, r²SCAN DFPT Γ-point phonons, permittivity and Born charges with their ground state (8 atoms, 96 k-points, further k-points of its own for the field's response): 38 s on 16 vCPUs (AMD EPYC).", "pydefect, finite-size charge corrections, 19 runs: 2 to 3 s each on 4 vCPUs (AMD EPYC), summing to 45 s.", "Its runs, timed or not, include those on the perfect crystal, and the semilocal search for the defect's structures."]}}